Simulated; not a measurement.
{"formula": "MgHgS2", "space_group": "P3m1", "property": "surface energy and band edges", "of": {"face": "(0 1 -1 1)", "terminations": ["half a plane of Hg, with Mg at 0.49 Å beneath it as cut", "half a plane of Hg, with S at 1.49 Å beneath it as cut"]}, "method": {"name": "r²SCAN on a slab", "program": "dft"}, "notes": ["The cut leaves half of one plane on each side, and a face that ends in a whole plane can have very different values.", "The cut breaks 6.4 Hg–S (2.55 to 2.56 Å) and 3.2 Mg–S (2.47 Å) bonds per nm², for the two new faces together.", "The slab's two sides differ, so its energy and stress are their means, and any pair of numbers is in the order of the terminations.", "The slab is bare and stoichiometric. A learned potential (PET-OMat) chose its cut.", "The values leave out spin–orbit coupling."], "caution": "Some of these results are doubtful; see the notes after them.", "structure": {"cell": {"a": 4.108, "c": 6.66}, "sites": [["Mg", "1a", 0, 0, 0], ["Hg", "1b", "1/3", "2/3", 0.4892], ["S", "1a", 0, 0, 0.6309], ["S", "1b", "1/3", "2/3", 0.105]], "relaxed_in": "r²SCAN", "starting_structure": "a calculated one from the Open Quantum Materials Database", "slab": {"atoms": 56, "thickness_A": 22.0, "surface_cell": {"a": 7.83, "b": 8.22, "gamma": 74.8}}}, "values": {"mean_surface_energy_J_per_m2": null, "ionisation_energy_eV": null, "electron_affinity_eV": null}, "ground_state": {"method": "r²SCAN", "program": "dft", "energy_above_hull_meV_per_atom": 40, "magnetic_order": "none"}, "notes_on_the_results": {"notes": ["As cut, the slab has an electric field inside, from a polar cut or from charge that passes between its sides, and it wasn't relaxed. Another termination of this face needn't have one. Such a field tilts a slab's levels, and makes its energy depend on its thickness. So its figures are unreliable, and none is given as a value.", "The remaining notes are on the crystal's structure and ground state.", "Another structure of this formula, one from Alexandria in space group Pna2_1, lies 5 meV per atom below the crystal.", "Without spin–orbit coupling, a narrow gap in r²SCAN of a compound of Sb, Te, Hg or Tl can be too wide as well as too narrow."], "on_the_method": {"known_error": "None applies, since it gives no value."}}, "run_times": {"this_property": ["The learned potential PET-OMat, first guess at the structure, which DFT may not use (4 atoms): 11 s on 4 vCPUs (AMD EPYC).", "The learned potential PET-OMat, screening and relaxations of candidate slabs, 4 runs (at most 128 atoms): from 42 s (1 face) to 2.1 min (12 faces) on 16 vCPUs, summing to 4.8 min.", "r²SCAN relaxation in a fixed cell, 6 runs (cell with vacuum): from 16 s (28 atoms, 9 k-points, 6 steps) to 84 s (40 atoms, 9 k-points, 8 steps) on 16 vCPUs, summing to 3.8 min.", "r²SCAN single point, 15 runs: from 11 s (4 atoms, 120 k-points) to 1.9 min (28 atoms, 15 k-points, cell with vacuum) on 4 vCPUs (Intel Xeon), summing to 10 min.", "r²SCAN single point, 15 runs: from 19 s (8 atoms, 1,029 k-points) to 4.2 min (56 atoms, 49 k-points, cell with vacuum) on 16 vCPUs, summing to 24 min.", "r²SCAN single point with band energies, 3 runs (cell with vacuum): from 13 s (24 atoms, 20 k-points, bands at 26 k-points) to 87 s (40 atoms, 12 k-points, bands at 20 k-points) on 16 vCPUs, summing to 2.3 min.", "r²SCAN single point with band energies, 2 runs (4 atoms, bands at 1 k-point): 6 s (100 k-points) and 9 s (196 k-points) on 4 vCPUs (Intel Xeon).", "HSE06 single point, 4 runs: from 14 s (16 atoms, 6 k-points, cell with vacuum) to 49 s (28 atoms, 4 k-points, cell with vacuum) on 16 vCPUs, summing to 1.8 min.", "Together these used 11 vCPU-hours.", "These runs were for 8 cuts of its faces together."]}}